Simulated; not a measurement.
{"material": "amorphous SiO₂/largely crystalline HfO₂ with an oxide layer of 75% P and 25% Ge", "family": "dipole layers between amorphous silica and largely crystalline hafnia", "design": {"dopant": "P", "codopant": "Ge", "share": 25}, "added_cations_1e14_per_cm2": {"Ge": 1.81, "P": 5.44}, "method": "Learned potentials made this structure. NEP89 quenched the two films, and PET-MAD relaxed them, and then, with every mass set to 25 u, melted the middle of the stack at 5000 K, held it at 3200 K for 4.5 ps, cooled it to 1400 K in 9 ps and then to 100 K, and relaxed it. r²SCAN at 500 eV (PAW, Γ point, dipole correction) then relaxed it for up to 12 steps, towards 0.12 eV/Å. Atoms tagged 0 stayed where the potentials put them, and those tagged 2 moved as one body. The undoped stacks' and crystalline oxides' values were calculated beforehand in the DFT code, with the same PAW files. A threshold shift is the vacuum step of a blank, which is the same stack with a layer of HfO₂, less this stack's. In trials with P alone, no chain of bonds joined the silica to the hafnia in 3 of 16 cells. The shift of such a cell is that of two separate faces with the oxide between them, and not of a bonded gate stack.", "check_against_measurements": "This method missed its check: for six elements, differences between mean shifts were 0.32 V off, where 0.25 was allowed and predicting no change gives 0.44. That supports a large change's direction, and not its size. The other quantities are unchecked. No measured shift was compared for Ge. No measured shift was compared for P.", "limits": "There is no silicon channel, gate metal or fixed charge, and the layer was put at the interface by hand. The potentials have no explicit long-range electrostatics. PET-MAD's energies favour large dipoles more than r²SCAN's do, so it probably exaggerates differences between layers. The slab's free faces can set its gap. The melt's height is fixed by an assumed volume for each oxide, which the added thickness mostly repeats.", "note": "This is one small glass. Its step scatters from glass to glass by 0.6 to 1.2 V, depending on the layer, so only the mean of many is a prediction. A state's shares are as the DFT code divides it among the atoms, and another division would give other shares.", "zero_of_the_shifts": "The blank only adds HfO₂ to HfO₂, which should shift nothing, yet its vacuum step lies 0.26 ± 0.05 V from that of the stack with no layer, for an unknown cause. So the zero of these shifts is unsure by about that much, and those from the blank were mostly more negative than the measured ones. This layer's mean shift is negative from the blank and positive from the stack with no layer, so the calculation doesn't show which way it moves a threshold.", "threshold_shift_of_all_cells_V": {"mean": -0.185, "standard_error": 0.107, "cells": 119, "mean_from_the_stack_with_no_layer": 0.08}, "r2SCAN": {"vacuum_step_hafnia_less_silica_eV": -2.023, "slab_gap_eV": 4.311, "highest_filled_state_shares": {"O": 0.94, "Si": 0.0, "Hf": 0.02, "P": 0.04, "Ge": 0.0}, "lowest_empty_state_shares": {"O": 0.44, "Si": 0.0, "Hf": 0.47, "P": 0.01, "Ge": 0.08}, "threshold_shift_V": 0.996, "largest_force_left_eV_per_angstrom": 0.095, "dopants": {"Ge": {"effective_coordination_number": 4.38, "oxygen_bond_angstrom": 1.775, "share_of_its_oxygens_on_Si": 0.22, "share_of_its_oxygens_on_Hf": 0.44}, "P": {"effective_coordination_number": 3.87, "oxygen_bond_angstrom": 1.539, "share_of_its_oxygens_on_Si": 0.0, "share_of_its_oxygens_on_Hf": 0.67}}, "Si_O_Si_bridges": 47, "oxygens_on_one_Si": 2, "O_O_bonds": 0}, "structure_from_the_learned_potentials": {"cell_angstrom": [10.5, 10.5, 30.0], "elements": "O Si O Si O O O O O O Si O Si O O O O Si O Si O O O Si O O Si O O O O Si Si Si O O Si O Si O O O O O O O Si Si Si O Si O Si Si O Si O O O O Si O Si Si O O O O O O Si O O Hf O O O O O O O Hf O O Hf O O Hf Hf Hf Hf O O O O O Hf O O O O O Hf O Hf Hf Hf O Hf O Hf Hf O O O Hf O Hf Hf O O O O Hf O O O O O O Hf O O Hf O O Hf O O Hf Hf O O O P O O O O O O P O O P O O O Ge O O Ge O O O O P P P O O", "tags": "100011000101101101011011100110011111000111001110001001111000010000000100112112122211122211122211212112212121122112112112212212222112221121122211111111111111111111111111111", "positions_angstrom": [[1.036, 3.272, 10.216], [8.499, 0.38, 6.434], [6.005, 5.307, 8.027], [9.253, 5.872, 6.969], [6.565, 1.984, 12.049], [6.867, 3.745, 10.038], [2.183, 1.842, 8.215], [8.112, 10.235, 7.878], [0.698, 2.908, 6.295], [6.09, 9.068, 9.33], [9.8, 2.844, 7.142], [9.202, 5.628, 10.703], [0.982, 1.933, 9.3], [5.594, 0.103, 7.408], [2.773, 3.724, 12.028], [8.971, 1.0, 11.451], [1.512, 9.627, 7.884], [6.478, 8.592, 10.819], [10.091, 1.973, 8.478], [9.174, 7.054, 9.944], [4.321, 4.037, 9.736], [7.318, 10.379, 5.422], [6.887, 0.99, 9.731], [3.952, 4.528, 11.255], [6.919, 9.839, 11.767], [7.854, 5.862, 6.137], [1.434, 7.113, 6.12], [0.274, 9.831, 12.413], [3.054, 8.312, 9.746], [1.994, 0.681, 5.855], [9.397, 4.352, 7.508], [0.776, 8.336, 12.058], [0.056, 0.744, 11.69], [1.193, 3.409, 11.841], [0.511, 7.467, 13.407], [5.116, 7.969, 11.454], [5.011, 2.874, 6.22], [5.503, 6.865, 5.919], [4.252, 7.87, 5.927], [7.802, 7.697, 10.554], [2.403, 8.273, 12.078], [0.874, 0.655, 10.28], [9.069, 6.907, 8.233], [4.816, 9.271, 5.211], [10.48, 7.85, 10.659], [3.438, 6.05, 11.139], [6.683, 3.555, 11.664], [2.5, 8.381, 8.275], [2.096, 2.129, 6.611], [8.59, 2.023, 6.412], [3.55, 7.65, 11.124], [5.71, 4.23, 5.638], [5.738, 3.947, 8.903], [9.21, 5.12, 12.256], [8.033, 4.034, 12.376], [7.371, 0.82, 11.28], [0.204, 4.534, 12.449], [1.685, 7.072, 7.74], [0.053, 6.23, 6.002], [9.991, 10.393, 6.128], [1.025, 9.971, 6.354], [5.339, 4.356, 12.104], [6.66, 10.376, 8.59], [6.28, 5.552, 6.426], [3.852, 8.416, 7.394], [5.303, 1.534, 5.338], [3.381, 3.003, 6.185], [5.571, 2.79, 7.764], [1.128, 8.597, 5.525], [0.723, 1.989, 12.488], [5.718, 0.02, 5.785], [2.946, 6.941, 5.434], [8.19, 10.474, 21.044], [6.756, 1.304, 16.883], [6.381, 9.201, 22.969], [3.508, 3.024, 15.329], [1.174, 5.359, 21.096], [6.378, 3.954, 22.97], [6.0, 2.721, 15.489], [8.131, 3.628, 24.781], [8.13, 8.879, 24.782], [4.628, 5.068, 23.264], [8.758, 6.148, 13.477], [2.87, 5.467, 19.12], [9.952, 1.414, 20.534], [9.879, 9.202, 22.966], [1.137, 1.186, 24.729], [8.129, 10.317, 23.256], [9.792, 6.328, 20.663], [1.25, 3.995, 19.24], [7.876, 4.05, 19.159], [9.882, 1.227, 22.775], [4.631, 1.186, 24.728], [2.877, 3.955, 22.971], [4.544, 7.8, 20.624], [6.366, 8.144, 18.526], [4.631, 10.316, 23.257], [4.645, 0.526, 21.046], [1.128, 3.626, 24.789], [4.343, 9.739, 18.447], [7.745, 2.691, 17.749], [6.38, 6.478, 22.779], [2.879, 7.732, 24.36], [8.006, 5.342, 21.153], [2.879, 2.479, 24.356], [4.597, 4.348, 19.172], [9.88, 2.481, 24.357], [4.593, 5.287, 21.118], [1.081, 1.062, 17.255], [1.125, 8.879, 24.783], [1.13, 5.066, 23.263], [8.211, 9.213, 19.212], [2.007, 3.107, 17.337], [2.882, 1.232, 22.768], [8.307, 2.498, 20.553], [2.891, 6.704, 20.684], [4.625, 3.626, 24.784], [6.258, 6.753, 20.677], [2.807, 1.363, 20.682], [9.883, 3.951, 22.97], [8.123, 1.189, 24.726], [0.03, 2.099, 18.617], [1.136, 6.438, 24.732], [1.128, 10.318, 23.255], [9.809, 4.548, 19.696], [2.884, 6.482, 22.776], [2.878, 9.206, 22.974], [9.879, 6.478, 22.779], [8.132, 6.438, 24.734], [4.732, 4.307, 17.107], [6.538, 1.286, 20.61], [6.378, 1.228, 22.77], [4.631, 8.875, 24.782], [6.381, 7.73, 24.361], [0.636, 5.366, 17.736], [5.968, 3.005, 19.816], [9.88, 7.734, 24.358], [6.334, 5.487, 19.121], [6.923, 0.299, 18.836], [6.378, 2.48, 24.354], [8.132, 5.068, 23.261], [4.63, 6.435, 24.738], [9.707, 7.184, 18.666], [1.05, 2.573, 20.892], [9.841, 6.115, 17.498], [8.915, 8.845, 14.713], [5.978, 9.742, 16.513], [1.047, 7.86, 20.708], [2.491, 9.952, 16.624], [10.097, 10.018, 19.232], [2.109, 0.29, 19.02], [8.98, 9.82, 15.936], [3.189, 2.972, 19.662], [4.724, 1.814, 17.284], [4.74, 3.01, 16.299], [2.201, 8.288, 18.569], [10.402, 10.274, 16.245], [10.03, 6.873, 16.133], [1.145, 9.35, 19.778], [8.14, 0.542, 15.58], [8.062, 7.791, 20.594], [9.672, 7.248, 14.462], [1.169, 10.492, 21.196], [1.459, 4.52, 15.148], [1.259, 1.95, 15.439], [8.576, 5.285, 17.49], [1.955, 3.298, 15.755], [3.134, 9.072, 17.632], [5.439, 8.898, 17.609], [4.196, 8.006, 17.022], [8.455, 9.106, 17.17]]}, "structure_after_r2SCAN": {"cell_angstrom": [10.5, 10.5, 30.0], "elements": "O Si O Si O O O O O O Si O Si O O O O Si O Si O O O Si O O Si O O O O Si Si Si O O Si O Si O O O O O O O Si Si Si O Si O Si Si O Si O O O O Si O Si Si O O O O O O Si O O Hf O O O O O O O Hf O O Hf O O Hf Hf Hf Hf O O O O O Hf O O O O O Hf O Hf Hf Hf O Hf O Hf Hf O O O Hf O Hf Hf O O O O Hf O O O O O O Hf O O Hf O O Hf O O Hf Hf O O O P O O O O O O P O O P O O O Ge O O Ge O O O O P P P O O", "tags": "100011000101101101011011100110011111000111001110001001111000010000000100112112122211122211122211212112212121122112112112212212222112221121122211111111111111111111111111111", "positions_angstrom": [[1.081, 3.223, 10.198], [8.499, 0.38, 6.434], [6.005, 5.307, 8.027], [9.253, 5.872, 6.969], [6.535, 1.893, 12.055], [6.861, 3.683, 10.023], [2.183, 1.842, 8.215], [8.112, 10.235, 7.878], [0.698, 2.908, 6.295], [6.134, 9.036, 9.31], [9.8, 2.844, 7.142], [9.21, 5.513, 10.567], [0.98, 1.892, 9.288], [5.594, 0.103, 7.408], [2.812, 3.633, 12.028], [8.971, 0.942, 11.45], [1.512, 9.627, 7.884], [6.5, 8.524, 10.79], [10.091, 1.973, 8.478], [9.183, 6.991, 9.92], [4.328, 4.048, 9.742], [7.318, 10.379, 5.422], [6.879, 0.963, 9.747], [3.976, 4.481, 11.277], [6.942, 9.76, 11.75], [7.854, 5.862, 6.137], [1.434, 7.113, 6.12], [0.272, 9.761, 12.391], [3.053, 8.224, 9.74], [1.994, 0.681, 5.855], [9.397, 4.352, 7.508], [0.795, 8.272, 12.036], [0.056, 0.676, 11.666], [1.232, 3.338, 11.814], [0.543, 7.366, 13.368], [5.133, 7.903, 11.412], [5.011, 2.874, 6.22], [5.503, 6.865, 5.919], [4.252, 7.87, 5.927], [7.812, 7.607, 10.552], [2.421, 8.251, 12.07], [0.858, 0.599, 10.249], [9.069, 6.907, 8.233], [4.816, 9.271, 5.211], [10.487, 7.763, 10.658], [3.435, 5.997, 11.22], [6.687, 3.453, 11.64], [2.5, 8.381, 8.275], [2.096, 2.129, 6.611], [8.59, 2.023, 6.412], [3.559, 7.592, 11.128], [5.71, 4.23, 5.638], [5.738, 3.947, 8.903], [9.225, 4.977, 12.097], [8.098, 3.855, 12.279], [7.374, 0.749, 11.284], [0.232, 4.482, 12.359], [1.685, 7.072, 7.74], [0.053, 6.23, 6.002], [9.991, 10.393, 6.128], [1.025, 9.971, 6.354], [5.374, 4.291, 12.109], [6.66, 10.376, 8.59], [6.28, 5.552, 6.426], [3.852, 8.416, 7.394], [5.303, 1.534, 5.338], [3.381, 3.003, 6.185], [5.571, 2.79, 7.764], [1.128, 8.597, 5.525], [0.74, 1.923, 12.45], [5.718, 0.02, 5.785], [2.946, 6.941, 5.434], [7.974, 10.12, 20.771], [6.575, 0.939, 16.602], [6.174, 8.853, 22.694], [3.381, 2.739, 15.039], [0.984, 5.003, 20.816], [6.171, 3.606, 22.696], [5.865, 2.386, 15.217], [7.924, 3.28, 24.506], [7.923, 8.531, 24.507], [4.421, 4.72, 22.989], [8.717, 6.043, 13.241], [2.686, 5.124, 18.843], [9.759, 1.062, 20.258], [9.672, 8.854, 22.691], [0.93, 0.838, 24.454], [7.922, 9.969, 22.981], [9.587, 5.97, 20.392], [1.063, 3.645, 18.985], [7.684, 3.693, 18.866], [9.675, 0.879, 22.5], [4.424, 0.838, 24.453], [2.67, 3.607, 22.696], [4.353, 7.438, 20.33], [6.198, 7.784, 18.206], [4.424, 9.968, 22.982], [4.443, 0.169, 20.778], [0.92, 3.278, 24.514], [4.184, 9.389, 18.143], [7.574, 2.303, 17.49], [6.173, 6.13, 22.504], [2.672, 7.384, 24.086], [7.798, 4.988, 20.881], [2.672, 2.131, 24.081], [4.404, 4.001, 18.893], [9.673, 2.133, 24.082], [4.396, 4.931, 20.843], [0.987, 0.752, 16.978], [0.918, 8.531, 24.508], [0.922, 4.718, 22.988], [7.997, 8.88, 18.947], [1.897, 2.794, 17.074], [2.675, 0.884, 22.494], [8.111, 2.132, 20.258], [2.695, 6.355, 20.404], [4.418, 3.278, 24.51], [6.069, 6.39, 20.404], [2.614, 1.007, 20.414], [9.676, 3.603, 22.695], [7.915, 0.841, 24.451], [-0.096, 1.747, 18.347], [0.929, 6.09, 24.458], [0.921, 9.97, 22.981], [9.607, 4.185, 19.445], [2.677, 6.134, 22.502], [2.671, 8.858, 22.699], [9.672, 6.13, 22.504], [7.924, 6.09, 24.459], [4.607, 3.958, 16.839], [6.33, 0.936, 20.329], [6.171, 0.88, 22.495], [4.424, 8.528, 24.507], [6.173, 7.382, 24.086], [0.44, 4.994, 17.487], [5.771, 2.648, 19.528], [9.673, 7.386, 24.083], [6.141, 5.134, 18.848], [6.697, -0.049, 18.562], [6.17, 2.133, 24.079], [7.924, 4.72, 22.986], [4.423, 6.087, 24.463], [9.513, 6.821, 18.418], [0.849, 2.21, 20.638], [9.66, 5.768, 17.246], [8.789, 8.598, 14.475], [5.804, 9.382, 16.193], [0.853, 7.508, 20.43], [2.308, 9.579, 16.345], [9.894, 9.654, 18.991], [1.945, -0.072, 18.753], [8.826, 9.576, 15.679], [2.996, 2.63, 19.423], [4.532, 1.463, 16.974], [4.603, 2.677, 16.013], [2.037, 7.937, 18.306], [10.24, 10.03, 16.014], [9.881, 6.59, 15.935], [0.957, 8.999, 19.495], [7.986, 0.282, 15.286], [7.857, 7.437, 20.314], [9.631, 7.053, 14.277], [0.982, 10.132, 20.923], [1.331, 4.223, 14.914], [1.16, 1.642, 15.168], [8.396, 4.938, 17.208], [1.837, 2.993, 15.494], [2.964, 8.709, 17.353], [5.272, 8.543, 17.295], [4.021, 7.649, 16.732], [8.285, 8.876, 16.913]]}, "run_times": ["melt and quench of 2 cells with the learned potential PET-MAD, 64 runs (171 atoms): 2,592 to 8,457 s each on 4 vCPUs (AMD EPYC, Intel Xeon).", "r²SCAN relaxation, 127 runs (171 atoms): 116 to 1,870 s each on 16 vCPUs (AMD EPYC, Intel Xeon).", "HSE06 single point, 4 runs (171 atoms): 499 to 594 s each on 16 vCPUs (AMD EPYC)."]}